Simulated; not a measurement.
{"formula": "CaPb(BO3)2", "space_group": "R-3", "property": "electric field gradients and quadrupole couplings", "method": {"name": "r²SCAN", "program": "dft", "known_error": "In our tests on 74 crystals, 83 quadrupole couplings of various elements lay typically 10% from the measured ones, and within 25% four times in five, though small ones can be far off."}, "notes": ["The gradients are for atoms at rest. Vzz is the tensor's principal value of largest size. A coupling is the size of eQVzz/h, for the isotope's tabulated quadrupole moment Q (Stone, IAEA, INDC(NDS)-0833, 2021).", "Spin–orbit coupling is left out, which can move the gradients at and beside Pb. In our tests it moved some heavy elements' by next to nothing, and Bi's in Bi₂Se₃ by over half.", "We haven't compared a gradient at Pb with measurement, so the known error doesn't cover it.", "The remaining notes are on the crystal's structure and ground state.", "The gap in r²SCAN is typically 20 to 30% too narrow, by our tests."], "caution": "Some of these results are doubtful; see the notes after them.", "structure": {"cell": {"a": 4.952, "c": 16.475}, "sites": [["Ca", "3a", 0, 0, 0], ["Pb", "3b", 0, 0, 0.5], ["B", "6c", 0, 0, 0.2418], ["O", "18f", 0.0123, 0.2838, 0.2442]], "relaxed_in": "r²SCAN", "starting_structure": "a calculated one, made by putting other elements into a structure from the Materials Project or the Crystallography Open Database and relaxing it with the learned potential PET-OMat"}, "values": {"sites": {"Ca": {"Vzz_1e21_V_per_m2": -2.36, "asymmetry": 0.0, "isotope": "43Ca", "quadrupole_coupling_size_MHz": 2.33, "highest_NQR_line_MHz": 0.499}, "Pb": {"Vzz_1e21_V_per_m2": -2.53, "asymmetry": 0.0}, "B": {"Vzz_1e21_V_per_m2": 2.7, "asymmetry": 0.0, "Vzz_axis": "along c", "isotope": "11B", "quadrupole_coupling_size_MHz": 2.65, "highest_NQR_line_MHz": 1.33}, "O": {"Vzz_1e21_V_per_m2": 7.74, "asymmetry": 0.99, "isotope": "17O", "quadrupole_coupling_size_MHz": 4.79, "highest_NQR_line_MHz": 1.27}}}, "ground_state": {"method": "r²SCAN", "program": "dft", "energy_above_hull_meV_per_atom": 0, "magnetic_order": "none"}, "notes_on_the_results": {"notes": ["By Löwdin's projections, B's p orbital along the axis of Vzz holds 0.52 electrons, and the two across it 0.64 each on average. These counts move charge from anions to cations, so they compare only between sites with like neighbours, and to about 0.03 electron. In our tests an imbalance of under 0.2 electron followed the gradient poorly.", "Where the asymmetry is near 1, Vzz's sign and axis say little."]}, "run_times": {"this_property": ["r²SCAN single point with electric field gradients (10 atoms, 400 k-points): 14 s on 4 vCPUs (Intel Xeon).", "r²SCAN single point (10 atoms, 400 k-points): 15 s on 4 vCPUs (Intel Xeon).", "Together these used 1.9 vCPU-minutes."]}}